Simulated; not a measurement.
{"formula": "Ba4AgAuO6", "space_group": "Cmcm", "property": "elastic stiffness", "method": {"name": "r²SCAN, from the stresses under strains of about 1% with the atoms relaxed, at 0 K", "program": "dft", "known_error": "In our tests of r²SCAN on semiconductors and insulators without moments, the bulk modulus was typically 6% from the measured one (167 crystals), and the shear modulus 4%, mostly too high (57)."}, "notes": ["The constants are the independent ones, in Voigt's notation, with x along a and y in the plane of a and b.", "The first three moduli are a polycrystal's, as Hill's means of Reuss's and Voigt's bounds, and they give the sound speeds and the Debye temperature. The hydrostatic bulk modulus is a single crystal's, in the limit of zero pressure. The minimum conductivity is Cahill's estimate of what vibrations alone would carry in the same solid fully disordered, at high temperature, and isn't the crystal's.", "An elastically stable crystal can still have unstable vibrations.", "The values leave out spin–orbit coupling.", "The remaining notes are on the crystal's structure and ground state.", "r²SCAN puts Cu's and Ag's filled d levels too high, so such a compound's gap is typically 0.8 to 1.5 eV too narrow, and can close."], "structure": {"cell": {"a": 13.258, "b": 5.807, "c": 11.431}, "sites": [["Ag", "4c", 0, 0.4052, 0.25], ["Ba", "8e", 0.3536, 0, 0], ["Ba", "8g", 0.1457, 0.9338, 0.25], ["Au", "4a", 0, 0, 0], ["O", "8e", 0.1538, 0, 0], ["O", "8f", 0, 0.27, 0.6089], ["O", "8g", 0.1598, 0.4022, 0.25]], "relaxed_in": "r²SCAN", "starting_structure": "a measured one from the Crystallography Open Database"}, "values": {"bulk_modulus_GPa": 78.7, "shear_modulus_GPa": 35.7, "young_modulus_GPa": 93.0, "poisson_ratio": 0.3, "elastically_stable": true, "elastic_constants_GPa": {"C11": 190, "C12": 62.7, "C13": 56.7, "C22": 107, "C23": 50.6, "C33": 102, "C44": 40.3, "C55": 32.4, "C66": 34.4}, "density_g_per_cm3": 7.17, "hydrostatic_bulk_modulus_GPa": 75.3, "bulk_modulus_bounds_GPa": [75.3, 82.1], "shear_modulus_bounds_GPa": [34.7, 36.7], "universal_anisotropy_index": 0.38, "bulk_over_shear_modulus": 2.21, "young_moduli_along_x_y_z_GPa": [144, 74.4, 73.1], "linear_compressibilities_along_x_y_z_per_TPa": [1.61, 5.46, 6.21], "longitudinal_sound_speed_km_per_s": 4.2, "transverse_sound_speed_km_per_s": 2.23, "mean_sound_speed_km_per_s": 2.49, "debye_temperature_K": 281, "minimum_lattice_thermal_conductivity_W_per_m_K": 0.69}, "ground_state": {"method": "r²SCAN", "program": "dft", "energy_above_hull_meV_per_atom": 0, "magnetic_order": "none"}, "run_times": {"this_property": ["r²SCAN relaxation in a fixed cell for the elastic constants, 7 runs (24 atoms, 48 k-points): from 37 s (2 steps) to 1.8 min (4 steps) on 4 vCPUs, summing to 8.2 min."]}}